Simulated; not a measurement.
{"formula": "ScZrIrAg", "space_group": "F-43m", "property": "plasma frequency and Fermi velocity", "method": {"name": "r²SCAN", "program": "The DFT code and BoltzTraP2 26.3.1", "known_error": "In our tests on 28 metals, its plasma frequencies missed the measured ones by 13% in the median and were mostly too high, most of all in the magnets Fe and FeSn, at 1.7 and 2.6 times the measured."}, "notes": ["BoltzTraP2 interpolated the bands from 104 irreducible k-points. The sums over the Fermi surface are at 300 K, without spin–orbit coupling. The plasma frequency is Drude's, unscreened. All electrons are taken to have one mean free path λ, which isn't calculated. Correlations that make electrons heavier are left out."], "structure": {"cell": {"a": 6.656}, "sites": [["Sc", "4a", 0, 0, 0], ["Zr", "4b", 0.5, 0.5, 0.5], ["Ir", "4c", 0.25, 0.25, 0.25], ["Ag", "4d", 0.75, 0.75, 0.75]], "relaxed_in": "r²SCAN", "starting_structure": "a calculated one from the Alexandria database"}, "values": {"plasma_frequency_eV": 3.83, "rms_fermi_velocity_1e5_m_per_s": 3.69, "resistivity_times_mean_free_path_1e-16_ohm_m2": 12.7}, "ground_state": {"method": "r²SCAN", "program": "dft", "energy_above_hull_meV_per_atom": 96, "magnetic_order": "none"}, "notes_on_the_results": {"notes": ["On their own k-mesh, these sums have 0.76 states per eV and atom at the Fermi level."]}, "run_times": {"this_property": ["r²SCAN single point with band energies, 3 runs (4 atoms, 9×9×9 k-mesh): from 10 s (bands at 45 k-points) to 17 s (bands at 320 k-points) on 4 vCPUs, summing to 43 s.", "BoltzTraP2, band interpolation and Boltzmann transport, 2 runs (4 atoms, 4 bands): 5 s (45 irreducible k-points) and 6 s (104 irreducible k-points) on 4 vCPUs (AMD EPYC).", "Together these used 3.6 vCPU-minutes."]}}